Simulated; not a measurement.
{"formula": "Sc2NiSi", "space_group": "P2_1/m", "property": "optical response and colour of a metal", "method": {"name": "r²SCAN", "program": "dft", "known_error": "In our tests on 21 metals, its reflectance near 633 nm missed the measured one by 4 percentage points in the median, but by 19 to 28 in copper, TiN and AuAl₂, and in an earlier test by 38 in VN."}, "notes": ["The spectrum is that of independent particles, without local fields or spin–orbit coupling. The free electrons' damping isn't calculated, but taken as 0.1 eV. The transitions between bands are smeared by 0.1 eV, and their lifetimes, which would smooth peaks and dips, are left out.", "A reflectance is a flat surface's at normal incidence, and the colour is that of its mirror reflection in daylight. They and ε are means over polarisations. The film is free-standing and has that mean ε, and the sunlight is AM1.5G. The sphere is far smaller than the wavelength, and a value for a range is a mean over photon energy.", "The lowest plasmon is taken as the first energy at which ε₁ rises through zero with an ε₂ under 2, or under 5 if that zero is sharp. The strongest peak of energy loss can lie far higher. Over 8 eV ε₁ often grazes zero, so the plasmon can be many eV wide, and another zero could have counted. Its energy hasn't been tested against measurement."], "structure": {"cell": {"a": 5.376, "b": 3.959, "c": 7.006, "beta": 110.23}, "sites": [["Sc", "2e", 0.2094, 0.25, 0.4419], ["Sc", "2e", 0.2235, 0.25, 0.9134], ["Ni", "2e", 0.6183, 0.25, 0.285], ["Si", "2e", 0.6605, 0.25, 0.7863]], "relaxed_in": "r²SCAN", "starting_structure": "a calculated one from the Alexandria database"}, "values": {"unscreened_plasma_energy_of_free_electrons_eV": 1.92, "least_unscreened_plasma_energy_over_polarisations_eV": 0.88, "polarisation_of_plasmon_and_onset": "in the direction in which the crystal conducts best", "lowest_plasmon_eV": 15.12, "interband_onset_eV": null, "reflectance_percent": {"450 nm": 48, "550 nm": 50, "633 nm": 53, "650 nm": 54}, "permittivity_at_633_nm": {"ε1": -1.5, "ε2": 17}, "interband_ε2": {"0.5 eV": 42, "0.75 eV": 43, "1 eV": 39, "1.25 eV": 34, "1.5 eV": 25, "2 eV": 17, "3 eV": 10, "5 eV": 7.9}, "plasmonic_quality_−ε1/ε2_at_633_nm": 0.09, "colour_CIELAB": {"L*": 77, "a*": 0, "b*": 3, "C*": 3}, "sunlight_absorbed_by_an_opaque_piece_percent": 44, "daylight_through_a_10_nm_film_percent": 27, "width_of_hyperbolic_range_eV": 0.0, "absorption_of_a_small_sphere_in_water_um2_per_um3": {"400 to 700 nm": 19, "700 to 1350 nm": 4.9}, "mean_interband_ε2_from_800_to_2500_nm": 36}, "ground_state": {"method": "r²SCAN", "program": "dft", "energy_above_hull_meV_per_atom": 33, "magnetic_order": "none"}, "notes_on_the_results": {"notes": ["The free electrons' plasma energy is 1.92 eV (2.9 along c, 1.5 along b and 0.9 perpendicular to the bc plane). The plasmon is given for light polarised in the direction in which the crystal conducts best. That polarisation's ε₁ first rises through zero at 2.19 eV, but with an ε₂ of 15 that is too damped to count as a plasmon. The lowest zero that is sharp, or has little loss, is the plasmon at 15.12 eV.", "For light polarised in the direction in which the crystal conducts best, the ε₂ of the transitions between bands is already over 1 at 0.3 eV, the lowest energy that is looked at, so no onset is given. A clear window, in which it stays under 1 just above the plasmon, is looked for only where the plasmon lies under 5 eV.", "At 633 nm, depending on the polarisation, the reflectance runs from 51 to 56%, a contrast of 5 points.", "The absorption of a small sphere of it in water has no strong, clear peak between 0.5 and 5 eV, but rises to 54 μm² per μm³ by 5 eV. The sphere's plasmon needs ε₁ near −3.5 and a small ε₂.", "From 2.75 eV to 5.74 eV, ε₁ is negative for one polarisation and positive for another, and that is the widest of several such stretches. But to count as hyperbolic it has to be larger in size than ε₂ in both, and no such range is 0.05 eV wide. Within that stretch it comes nearest at 4.84 eV, where ε is −1.2 + 7.7i at 10° from c and 1.6 + 6.9i nearly perpendicular to the bc plane."]}, "run_times": {"this_property": ["r²SCAN single point with independent-particle optics (8 atoms, 420 k-points, 210-point k-mesh for the optics, 117 bands, k·p interpolation between the k-points): 1.7 min on 4 vCPUs (AMD EPYC)."]}}